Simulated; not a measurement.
{"formula": "Li4PbMnO6", "space_group": "C2", "property": "magnetic ground state among collinear orders", "method": {"name": "r²SCAN+U (U = 1.7 eV on Mn)", "program": "dft", "known_error": "On oxides and halides with a U in our tests, it told rightly whether a magnet has a net moment or is an antiferromagnet in 158 of 184, missed measured ordered moments by 0.3 μB on average, and gave an order to 10 of 11 that really have none. Its competing phases and elements may have used any of our builds. Put on one zero, their energies agreed within 0.13 meV per atom in nine of ten, but about one magnetic run in fifty ended in another state."}, "notes": ["The moments are spins alone, and a site's is that within a sphere whose radius is about 0.4 of its atom's shortest bond.", "The values with spin–orbit coupling rest on a further run, with no atom moved and the spins started along c. All the others leave it out.", "In our tests on oxides, the gap in r²SCAN with a U missed measured ones by 0.5 eV on average, and was about as often too wide as too narrow."], "caution": "Some of these results are doubtful; see the notes after them.", "values": {"magnetic_order": "antiferromagnetic", "kind_of_order_is_decided_in_this_method": true, "net_moment_μB_per_formula_unit": 0.0, "site_moments_μB": {"Mn": [2.66, -2.66]}, "with_spin_orbit": {"sizes_of_spin_moments_μB": {"Mn": 2.66}}, "without_it_on_the_same_k_points": {"sizes_of_spin_moments_μB": {"Mn": 2.66}}, "list_of_orders": [{"order": "the ground state's order (spins opposed in none of the Mn–Mn pairs at 5.11 Å, all at 5.20 Å and half at 5.28 Å)", "energy_meV_per_magnetic_atom": -6.4}, {"order": "spins opposed in all of the Mn–Mn pairs at 5.11 Å, all at 5.20 Å and half at 5.28 Å", "energy_meV_per_magnetic_atom": -5.4}, {"order": "spins opposed in none of the Mn–Mn pairs at 5.11 Å, none at 5.20 Å and all at 5.28 Å", "energy_meV_per_magnetic_atom": -4.9}, {"order": "spins opposed in all of the Mn–Mn pairs at 5.11 Å, none at 5.20 Å and all at 5.28 Å", "energy_meV_per_magnetic_atom": -4.6}, {"order": "parallel spins", "energy_meV_per_magnetic_atom": 0}]}, "structure": {"cell": {"a": 5.204, "b": 9.197, "c": 5.115, "beta": 108.22}, "sites": [["Li", "2a", 0, 0, 0], ["Li", "2a", 0, 0.2888, 0], ["Li", "2a", 0, 0.671, 0], ["Li", "2b", 0, 0.8184, 0.5], ["Pb", "2b", 0, 0.4842, 0.5], ["Mn", "2b", 0, 0.1534, 0.5], ["O", "4c", 0.221, 0.0078, 0.733], ["O", "4c", 0.23, 0.1525, 0.2713], ["O", "4c", 0.2204, 0.3026, 0.7341]], "relaxed_in": "r²SCAN+U (U = 1.7 eV on Mn)", "starting_structure": "a calculated one from the Open Quantum Materials Database"}, "ground_state": {"method": "r²SCAN+U", "program": "dft", "energy_above_hull_meV_per_atom": 31}, "notes_on_the_results": {"notes": ["By their coarse meshes of k-points, the list's energies can be several meV off.", "Spins are parallel out to 5.11 Å, and opposed in all of the Mn–Mn pairs at 5.20 Å and in half at 5.28 Å. The spins form alternating (110) layers, 4.4 Å apart.", "This is the lowest state found from seven collinear starts. The list's distances and energies, per Mn, are from rougher runs with fewer k-points, on the structure relaxed from parallel spins. With the full k-points, and relaxed only where that promised a gain, this state lies 6.4 meV per Mn below parallel spins. Relaxing this order promised next to no gain, so its structure is the one to which the parallel start relaxed. The list leaves out further states, from +0.5 up."]}}